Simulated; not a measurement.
{"formula": "Y2CoIr3", "space_group": "R-3m", "property": "phonon-limited electrical resistivity", "method": {"name": "An attempt at harmonic phonons and their coupling to each spin's electrons by linear response in PBEsol, without spin–orbit coupling", "program": "dft", "known_error": "It leaves out magnons and disorder of the spins, and in our tests it gave 0.24 to 0.79 times the measured resistivities of seven magnets that are ordered at 300 K, and Fe's current a polarisation of 21%, against 77% measured in a film (arXiv:2412.20531)."}, "notes": ["It's in PBEsol since we don't run r²SCAN's linear response on magnets.", "The remaining notes are on the crystal's structure and ground state.", "r²SCAN can give a metal moments that are too large, or that the real one lacks, and can choose the wrong order."], "caution": "The crystal's structure or ground state is in some doubt; see the notes after the results.", "values": {"resistivity_300K_microohm_cm": null}, "structure": {"cell": {"a": 5.405, "c": 12.28}, "sites": [["Y", "6c", 0, 0, 0.3733], ["Co", "3a", 0, 0, 0], ["Ir", "9d", 0.5, 0, 0.5]], "relaxed_in": "r²SCAN", "starting_structure": "a guess, made by putting other elements into another crystal's structure, and relaxing or resizing it with learned potentials"}, "ground_state": {"method": "r²SCAN", "program": "dft", "energy_above_hull_meV_per_atom": 0, "magnetic_order": "antiferromagnetic"}, "notes_on_the_results": {"notes": ["No value is given. PBEsol loses its moments, so the response would be of another state than the ground state's. Either state may be the real one.", "The remaining notes are on the crystal's structure and ground state.", "In its magnetic order, a distortion strains the crystal by up to 0.3%, which is averaged out in the structure that is given."]}, "run_times": {"this_property": ["PBEsol single point (12 atoms, 50 k-points, spin-polarised): 15 s on 4 vCPUs (Intel Xeon).", "PBEsol single point, 2 runs (12 atoms, 500 k-points): 14 s and 35 s (spin-polarised) on 16 vCPUs (Intel Xeon).", "PBEsol relaxation (12 atoms, 192 k-points, spin-polarised, 6 steps): 74 s on 16 vCPUs (Intel Xeon).", "Together these used 34 vCPU-minutes."]}}